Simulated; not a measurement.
{"fragment": "cyclo[CH(CH2CH3)CH2CH2CH2CH2]", "formula": "C7H14", "face": "RuAl(110)", "about": "Part of a network of reactions for the thermal atomic layer deposition of RuAl on itself. The slab was cut from the crystal at rev-vdW-DF2's lattice (a = 2.993 Å), and is 6.3 Å thick, with its lowest 50% of atoms held and Al and Ru outermost. In rev-vdW-DF2 its surface energy is 42% above that of the lowest face that was tried, (100), at chemical potentials midway between those of the film's equilibria with its two neighbouring solids. In rev-vdW-DF2's tests of this slab with Cl, CO and an adatom, a finer k-mesh than the energies' moved an energy of adsorption by up to 0.007 eV (0.4%), a wider cell (where the site was the same) by 0.01 eV (0.6%), and more held layers by 0.05 eV (2.7%), where the percentages are of those energies' mean size. The clean slab has no moment in rev-vdW-DF2, but r²SCAN+rVV10 has a magnetic state that is 1 meV an atom lower, which isn't used.", "method": "Plane-wave PAW DFT. rev-vdW-DF2 made the structures and vibrations, from starts that learned potentials proposed, and r²SCAN+rVV10, optB88-vdW and RPBE are single points on those structures. optB88-vdW is close kin to rev-vdW-DF2, so their agreement shows little, and RPBE has no dispersion, so it binds large fragments too weakly. A star marks what is adsorbed. Each fragment is alone in its cell on a clean face, where a film that grows is crowded and rough. Energies are electronic, with no zero-point energy unless they say so. The slab is Al32Ru32, with its lowest 32 atoms held, in a cell of 1.01 nm² by 25 Å, with a dipole correction. Its k-mesh is 2×2 shifted for structures and 3×3 for energies, which are extrapolated from a Gaussian smearing of 0.2 eV. Each energy had a search for lower electronic states. rev-vdW-DF2's also tested for a magnet, and the other methods have spin only where it found one. Free molecules and solids were relaxed in rev-vdW-DF2 too, in cells and meshes of their own, and each method has one cutoff for them and the slab. Atoms count as bonded within 1.22 times the sum of their covalent radii plus 0.1 Å, and hollows of different stacking aren't told apart. Wavenumbers are with the slab held still, so by the reduced mass the stretch of a bond to one of its atoms is too low, by up to about half where that atom is much the lighter.", "search": "The learned potential PET-MAD relaxed 112 starts, which were made by docking it at random sites. It then tried 96 changes to the lowest. Another learned potential relaxed 144 more starts. DFT relaxed 5 of the proposed structures.", "known_errors": ["Against 9 binding energies of H, O and small molecules on Ru, Rh and Ir, derived from measurements, the mean absolute error was 0.33 eV (29% of the mean size) in rev-vdW-DF2, 0.49 (43%) in r²SCAN+rVV10, 0.33 (29%) in optB88-vdW and 0.29 (25%) in RPBE. In rev-vdW-DF2, all of them were too strong. RPBE's error is mostly that of NH₃ and two alkanes, which it binds too weakly or not at all. In rev-vdW-DF2, 7 differences between them of over 0.2 eV (0.61 on average) were 25% off, and 100% had the right sign. So rev-vdW-DF2 missed our pass mark (0.2 eV and 25%, with differences under 50% off and 85% right in sign). Trends between faces are barely tested. No measured case had a halogen, a precursor or a large ligand, or was on Mo or a compound.", "A random 75 early fragments were searched again, about three times as hard and from another seed. In rev-vdW-DF2 that found a state over 0.1 eV lower (3% of a mean formation energy) in 6 of them, by at most 0.8 eV. The larger ones among them had had about 50 to 65 starts on PET-MAD, where later ones have 112."], "adsorption_energy_eV": {"reaction": "cyclo[CH(CH2CH3)CH2CH2CH2CH2](g) → cyclo[CH(CH2CH3)CH2CH2CH2CH2]*", "rev-vdW-DF2": -1.0, "r²SCAN+rVV10": -1.12, "optB88-vdW": -1.08, "RPBE": 0.25, "range": "1.37 eV, 159% of their mean size (0.12 eV without RPBE)", "signs": "differ, but only by RPBE's"}, "formation_energy_eV": {"reaction": "7 CH4(g) → cyclo[CH(CH2CH3)CH2CH2CH2CH2]* + 7 H2(g)", "rev-vdW-DF2": 3.63, "r²SCAN+rVV10": 4.14, "optB88-vdW": 3.57, "RPBE": 5.92, "range": "2.35 eV, 54% of their mean size (0.57 eV without RPBE)", "signs": "agree"}, "desorption": {"about": "Whole, by detailed balance with an ideal gas, assuming that every collision sticks with no barrier, on 15 sites a nm². It may react sooner. The adsorbate's atoms vibrate harmonically on a rigid slab, with imaginary modes and those under 50 cm⁻¹ raised to that, which understates the entropy of what is loosely bound.", "°C": [200, 300, 400], "rev-vdW-DF2_zero_point_change_on_adsorbing_eV": -0.09, "free_energy_of_adsorption_at_10_Pa_eV": {"rev-vdW-DF2": [0.25, 0.53, 0.79], "r²SCAN+rVV10": [0.13, 0.41, 0.67], "optB88-vdW": [0.17, 0.45, 0.71]}, "log10_rate_constant_per_s": {"rev-vdW-DF2": [6.6, 8.5, 9.8], "r²SCAN+rVV10": [5.3, 7.4, 8.9], "optB88-vdW": [5.8, 7.8, 9.2], "range": [1.3, 1.1, 0.9]}, "unbound_at_this_structure_or_too_weakly_bound_for_a_rate_in": ["RPBE"]}, "in_rev-vdW-DF2": {"bonded": "no bond to the slab", "bonds_to_the_slab_Å": "none, and the nearest contact is 2.04 Å", "own_bonds_Å": {"C1–C5": 1.52, "C5–C8": 1.52, "C8–H9": 1.15, "C8–C10": 1.53, "C10–C13": 1.53, "C13–C16": 1.54, "C8–C19": 1.54, "C16–C19": 1.55}, "bader_charge_e": -0.01, "bader_charges_e": {"C1": 0.02, "C5": 0.06, "C8": 0.04, "C10": 0.03, "C13": 0.03, "C16": 0.03, "C19": 0.02}, "work_function_eV": {"clean": 4.91, "with_it": 4.12}, "largest_move_of_a_slab_atom_Å": 0.04, "wavenumbers_cm-1": "35 50 61 104 114 124 138 157 207 211 264 387 428 525 599 728 741 788 836 878 894 913 917 946 981 1011 1019 1081 1090 1129 1147 1162 1180 1202 1222 1234 1247 1265 1280 1300 1309 1314 1348 1363 1415 1419 1427 1428 1447 2458 2566 2658 2899 2908 2922 2923 2933 2958 2959 2976 2977 3002 3025", "poses_and_their_eV_above_it_on_the_structures_mesh": [["no bond to the slab", 0.0], ["no bond to the slab", 0.12]], "structure_Å": "C1 0.00 0.00 3.25; H2 0.87 -0.60 3.57; H3 0.06 0.07 2.13; H4 0.11 1.02 3.64; C5 -1.33 -0.63 3.66; H6 -2.16 0.01 3.30; H7 -1.39 -0.64 4.76; C8 -1.55 -2.05 3.16; H9 -1.51 -2.02 2.02; C10 -2.90 -2.66 3.54; H11 -3.06 -2.52 4.62; H12 -3.75 -2.19 3.01; C13 -2.73 -4.15 3.23; H14 -3.47 -4.80 3.71; H15 -2.87 -4.30 2.11; C16 -1.27 -4.46 3.60; H17 -0.81 -5.17 2.88; H18 -1.22 -4.95 4.59; C19 -0.53 -3.10 3.63; H20 -0.21 -2.85 4.66; H21 0.38 -3.11 3.01"}, "run_times": ["a search for a fragment's poses with the learned potential PET-MAD (85 atoms): 572 s on 16 vCPUs (AMD EPYC).", "relaxations with a learned potential, and not DFT (85 atoms): 33 s on one shared H100.", "rev-vdW-DF2 relaxation of a slab, 6 runs (64 to 85 atoms): 22 to 301 s each on 16 vCPUs (AMD EPYC, Intel Xeon).", "rev-vdW-DF2 single point on a slab, with a search for lower electronic states, 3 runs (64 to 85 atoms): 15 to 615 s each on 16 vCPUs (AMD EPYC, Intel Xeon).", "r²SCAN+rVV10 single point on a slab, with a search for lower electronic states, 2 runs (64 to 85 atoms): 135 to 202 s each on 16 vCPUs (Intel Xeon).", "optB88-vdW single point on a slab, with a search for lower electronic states, 2 runs (64 to 85 atoms): 29 to 42 s each on 16 vCPUs (AMD EPYC).", "RPBE single point on a slab, with a search for lower electronic states, 2 runs (64 to 85 atoms): 24 to 30 s each on 16 vCPUs (AMD EPYC, Intel Xeon).", "rev-vdW-DF2 force constants of an adsorbate by finite differences in the DFT code, 4 runs (85 atoms): 255 to 692 s each on 16 vCPUs (AMD EPYC, Intel Xeon)."]}